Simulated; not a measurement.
{"material": "amorphous Hf₅₀Zr₃₆Mg₁₄ oxide", "family": "amorphous high-κ oxides", "design": {"base": "Hf", "second": "Mg", "second_percent": 14, "third": "Zr", "third_percent": 36, "fourth": null, "fourth_percent": 0, "nitrogen": 0}, "nominal_atomic_percent": {"Hf": 17.48, "Mg": 4.9, "O": 65.03, "Zr": 12.59}, "method": "One cell of this glass, which learned potentials quenched from the melt and DFT then relaxed. One cell's values scatter about the glass's. Springs kept the hot anions from pairing. So fast a quench leaves more disorder than a real glass has, and the composition may really crystallise or unmix. VASP then calculated the cells in r²SCAN+rVV10 at one k-point, without spin. A cell counts as relaxed if no force is over 0.15 eV/Å. A learned potential proposes how the ions follow a strain or a field, and directions in which it slides are pinned. That can leave one cell's modulus a fifth too high. The moduli are Voigt's averages, an upper bound. Neighbours are counted within 1.32 times the cation's usual distance to its three nearest anions, and their means are over the cations. The mean bond length averages each kind of bond's median. The formation energy is from the elements' crystals and molecules, whose runs had their own cutoff and k-meshes, with no correction. The electrons' responses are plain r²SCAN's. The spectrum is of independent electrons on a finer mesh, with the empty bands raised by HSE06's shift. Tauc's line is fitted where α is 30,000 to 200,000 per cm, and no gap is given where it ends well below the cells' lowest transitions. The index is at 633 nm, from ε∞ in a finite field, with that spectrum's dispersion.", "check_against_measurements": {"summary": "Against measurements on dense films and bulk glasses of oxides and oxynitrides, this method's mean error, and its root-mean-square error in a change, were: density 1% low and 5% (45 cases); Young's modulus 18% low and 21% (29 cases); index 1% high and 3% (34 cases); dielectric constant κ 3% low and 37% (76 cases); Tauc gap 13% low and 23% (31 cases, and 1 with no value). Over amorphous materials of all sorts, they were 1% high and 2% for 50 bond lengths, and 1% high and 13% for 53 coordination numbers. No formation energy or thermal conductivity was compared.", "properties": {"density": {"bar": "met", "least_change_taken_as_resolved": "12%"}, "Young's modulus": {"bar": "missed, with an error in a change of 21% (23% among films), against a bar of 11% and 64% for predicting no change", "least_change_taken_as_resolved": "26%"}, "refractive index": {"bar": "missed, with an error in a change of 4.1% among films, against a bar of 3.5% and 19% for predicting no change", "least_change_taken_as_resolved": "7%"}, "dielectric constant κ": {"bar": "missed, with an error in a change of 37% (45% among films), against a bar of 15% and 90% for predicting no change", "least_change_taken_as_resolved": "57%"}, "Tauc gap": {"bar": "missed, with an error in a change of 23%, against a bar of 9% and 39% for predicting no change", "least_change_taken_as_resolved": "26%"}, "mean bond length": {"bar": "missed, with an error in a change of 2.7% among films, against a bar of 2% and 22% for predicting no change", "least_change_taken_as_resolved": "4%"}, "mean coordination number": {"bar": "missed, with an error in a change of 13% (15% among films), against a bar of 10% and 69% for predicting no change", "least_change_taken_as_resolved": "17%"}}}, "known_limit": "In the comparison with measurements, five of nine films with much La or Zr had a calculated κ of 1.6 to 1.8 times the measured one, though two of LaLuO₃ had a third too little. So a rise in κ that comes from adding either may not be real.", "atoms_in_the_cell": {"Hf": 18, "Mg": 5, "O": 67, "Zr": 13}, "density_g_per_cm3": 7.125, "youngs_modulus_gpa": 145.947, "mean_coordination": 6.278, "mean_bond_length_angstrom": 2.111, "formation_energy_ev_per_atom": -3.617, "static_dielectric_constant": 18.54, "refractive_index": 2.061, "tauc_gap_ev": 5.338, "bulk_modulus_gpa": 127.168, "shear_modulus_gpa": 55.759, "electronic_dielectric_constant": 4.12, "hse06_gap_between_levels_at_gamma_ev": 5.295, "failures": [], "structure_from_the_learned_potential": {"cubic_cell_side_angstrom": 10.937, "positions_angstrom": {"Hf": [[5.803, 8.065, 4.221], [5.641, 2.676, 7.23], [8.143, 5.938, 8.306], [0.281, 8.385, 2.487], [6.832, 10.46, 2.248], [7.794, 4.203, 0.672], [9.564, 8.804, 7.718], [2.356, 6.213, 3.17], [8.413, 1.227, 9.337], [2.557, 3.144, 4.462], [3.625, 10.901, 7.51], [9.058, 9.961, 4.483], [3.121, 7.193, 10.835], [3.357, 9.807, 1.947], [5.333, 5.619, 8.906], [0.957, 0.88, 2.716], [10.903, 1.93, 6.277], [4.676, 2.238, 1.868]], "Mg": [[8.303, 6.5, 3.449], [1.882, 3.588, 1.265], [1.672, 7.91, 8.08], [4.725, 7.962, 7.387], [8.69, 9.256, 10.602]], "O": [[4.934, 6.233, 10.818], [1.371, 7.597, 4.278], [6.881, 9.593, 0.438], [8.179, 10.166, 8.546], [1.078, 1.902, 10.382], [1.288, 3.56, 6.046], [9.731, 7.951, 3.91], [4.482, 0.386, 1.002], [7.248, 1.497, 7.656], [5.086, 9.434, 2.855], [4.549, 5.913, 6.723], [5.902, 3.606, 1.012], [9.477, 2.543, 5.101], [2.828, 9.13, 6.857], [8.248, 9.128, 6.186], [3.555, 6.949, 8.789], [5.507, 8.976, 5.879], [4.676, 1.48, 8.749], [7.182, 5.293, 10.042], [1.484, 4.305, 3.13], [5.226, 9.772, 8.359], [6.883, 5.886, 2.151], [10.352, 10.914, 5.944], [1.269, 7.203, 10.058], [1.167, 1.554, 4.563], [9.9, 5.24, 9.201], [2.777, 1.933, 2.644], [10.061, 8.389, 0.861], [7.549, 0.376, 5.125], [4.209, 3.937, 8.498], [4.428, 3.876, 3.229], [0.166, 8.57, 6.333], [7.453, 8.892, 3.439], [6.78, 1.056, 10.452], [6.726, 6.358, 4.801], [6.742, 4.428, 7.714], [6.483, 7.101, 8.178], [8.891, 2.938, 10.446], [3.966, 9.003, 0.056], [2.371, 8.036, 1.876], [8.594, 0.257, 2.85], [2.705, 0.196, 9.372], [4.468, 6.616, 3.432], [2.921, 5.22, 4.919], [6.474, 3.312, 5.223], [8.445, 3.402, 2.534], [1.382, 10.422, 1.182], [9.715, 0.093, 10.466], [1.273, 6.267, 6.981], [1.677, 3.754, 8.635], [9.312, 6.813, 6.887], [2.507, 10.275, 3.723], [0.086, 2.45, 2.029], [3.487, 3.018, 0.318], [0.331, 9.434, 8.758], [2.976, 5.604, 1.299], [6.166, 1.367, 2.87], [9.081, 7.655, 9.403], [1.888, 0.681, 6.757], [9.183, 5.553, 1.244], [3.995, 3.294, 5.994], [0.012, 10.158, 3.594], [0.408, 4.514, 0.352], [9.855, 5.359, 4.223], [0.429, 6.4, 2.098], [5.064, 0.769, 6.356], [10.116, 2.053, 8.184]], "Zr": [[10.469, 6.526, 10.827], [5.097, 5.38, 1.706], [2.98, 2.389, 9.507], [10.361, 4.378, 2.518], [0.762, 10.803, 10.184], [1.36, 10.046, 5.483], [5.406, 10.55, 10.233], [2.662, 4.843, 7.075], [5.208, 4.987, 5.01], [10.798, 3.466, 9.616], [6.798, 10.486, 6.822], [7.796, 2.206, 4.114], [10.808, 6.681, 5.493]]}}, "structure_relaxed_by_dft": {"cubic_cell_side_angstrom": 10.923, "positions_angstrom": {"Hf": [[5.803, 8.058, 4.207], [5.629, 2.672, 7.218], [8.13, 5.923, 8.281], [0.289, 8.378, 2.481], [6.817, 10.453, 2.233], [7.782, 4.193, 0.674], [9.552, 8.796, 7.701], [2.358, 6.211, 3.176], [8.396, 1.224, 9.34], [2.545, 3.134, 4.464], [3.612, 10.883, 7.501], [9.048, 9.947, 4.472], [3.119, 7.187, 10.834], [3.356, 9.804, 1.938], [5.331, 5.618, 8.896], [0.939, 0.88, 2.711], [10.895, 1.918, 6.282], [4.665, 2.24, 1.88]], "Mg": [[8.298, 6.501, 3.432], [1.879, 3.58, 1.274], [1.683, 7.896, 8.075], [4.718, 7.952, 7.372], [8.667, 9.232, 10.583]], "O": [[4.929, 6.232, 10.809], [1.376, 7.599, 4.271], [6.863, 9.571, 0.429], [8.176, 10.153, 8.531], [1.084, 1.891, 10.37], [1.274, 3.555, 6.041], [9.719, 7.941, 3.891], [4.471, 0.394, 1.007], [7.233, 1.498, 7.663], [5.081, 9.416, 2.844], [4.549, 5.909, 6.722], [5.893, 3.599, 1.014], [9.463, 2.537, 5.108], [2.823, 9.11, 6.841], [8.237, 9.113, 6.171], [3.55, 6.941, 8.782], [5.503, 8.964, 5.866], [4.673, 1.466, 8.739], [7.165, 5.273, 10.016], [1.485, 4.303, 3.135], [5.215, 9.752, 8.34], [6.881, 5.874, 2.14], [10.333, 10.897, 5.945], [1.27, 7.206, 10.058], [1.154, 1.541, 4.56], [9.888, 5.224, 9.176], [2.76, 1.929, 2.642], [10.055, 8.389, 0.853], [7.541, 0.376, 5.117], [4.217, 3.926, 8.495], [4.413, 3.867, 3.226], [0.146, 8.563, 6.303], [7.449, 8.888, 3.427], [6.77, 1.053, 10.468], [6.731, 6.349, 4.785], [6.737, 4.429, 7.679], [6.479, 7.101, 8.165], [8.88, 2.93, 10.434], [3.965, 9.001, 0.052], [2.386, 8.021, 1.875], [8.583, 0.267, 2.845], [2.715, 0.182, 9.372], [4.468, 6.604, 3.429], [2.917, 5.216, 4.922], [6.455, 3.304, 5.21], [8.436, 3.401, 2.524], [1.379, 10.403, 1.188], [9.701, 0.082, 10.457], [1.272, 6.267, 6.975], [1.679, 3.75, 8.628], [9.3, 6.804, 6.874], [2.499, 10.266, 3.71], [0.086, 2.462, 2.024], [3.485, 3.022, 0.327], [0.337, 9.422, 8.729], [2.972, 5.595, 1.303], [6.154, 1.362, 2.871], [9.077, 7.639, 9.39], [1.879, 0.683, 6.756], [9.166, 5.554, 1.233], [3.981, 3.291, 5.991], [0.007, 10.149, 3.585], [0.418, 4.512, 0.352], [9.843, 5.355, 4.216], [0.434, 6.396, 2.09], [5.055, 0.773, 6.347], [10.11, 2.033, 8.189]], "Zr": [[10.452, 6.523, 10.806], [5.088, 5.37, 1.703], [2.985, 2.387, 9.5], [10.354, 4.384, 2.51], [0.755, 10.779, 10.172], [1.36, 10.026, 5.463], [5.377, 10.537, 10.217], [2.657, 4.836, 7.071], [5.204, 4.987, 5.009], [10.783, 3.456, 9.612], [6.791, 10.471, 6.815], [7.788, 2.202, 4.105], [10.792, 6.673, 5.487]]}}, "run_times": ["melt and quench on the learned potential PET-MAD-S 1.6 (with VASP's single points, to correct its pressure), 6 runs (97 to 103 atoms): 5,997 to 11,158 s each on 4 vCPUs (AMD EPYC).", "r²SCAN+rVV10 relaxation in VASP, 6 runs (97 to 103 atoms): 343 to 648 s each on 16 vCPUs (AMD EPYC).", "r²SCAN response to a field in VASP, 4 runs (103 atoms): 1,834 to 3,038 s each on 16 vCPUs (AMD EPYC).", "r²SCAN+rVV10 force constants in VASP, 4 runs (103 atoms): 743 to 3,502 s each on 16 vCPUs (AMD EPYC).", "r²SCAN+rVV10 elastic constants in VASP, 6 runs (97 to 103 atoms): 1,014 to 1,824 s each on 16 vCPUs (AMD EPYC).", "HSE06 levels in VASP, 4 runs (103 atoms): 287 to 367 s each on 16 vCPUs (AMD EPYC).", "r²SCAN optical spectrum in VASP, 4 runs (103 atoms): 700 to 1,117 s each on 16 vCPUs (AMD EPYC)."]}